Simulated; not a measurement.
{"defect": "H in place of O", "place": "9.1 Å from the electrode's outer plane at interface 1, in the amorphous Al₂O₃", "stack": "amorphous Al₂O₃ between Mo(110) electrodes with 6.2 more O per nm²", "series": ["H in place of O, in a stack of amorphous Al₂O₃ between Mo(110) electrodes with 6.2 more O per nm², by its depth", "Impurities in place of O in the middle of the oxide, in a stack of amorphous Al₂O₃ between Mo(110) electrodes with 6.2 more O per nm², by the element", "H in place of O in the middle of the oxide, for amorphous Al₂O₃ between electrodes, by the electrode"], "model": "The clean cell has 259 atoms and an area of 112 Å², with sides of 10.3 and 10.9 Å. It repeats the electrode and the oxide with no vacuum, so it's a shorted capacitor with two interfaces, whose outer planes of metal are 19.3 Å apart. The electrode is 5 atomic planes of bcc Mo(110). It has r²SCAN's lattice. The oxide has 7 O atoms beyond its formula for each interface. So thin a glass lies partly in layers along the electrodes. The learned potential PET-MAD melted the oxide and cooled it over 19 ps to its bulk's density, with springs that kept the electrode whole and the layers from mixing. r²SCAN took one of 3 such stacks, in which less space charge was frozen than in the lowest, tried 14 local disturbances on it (none of the last round lowered it by over 0.06 eV), and relaxed its atoms and period. It is one model, and a real interface has many structures. A barrier comes from a straight line through the oxide's inner potentials, extended towards the metal, though in a glass they can bend. ", "method": "Plane-wave PAW DFT, with waves that fade out about a cutoff of 510 eV and end at 561, a shifted 2×2×1 k-mesh and 0.2 eV of Gaussian smearing, extrapolated to none. The meta-GGA r²SCAN and the screened hybrid HSE06 each relaxed all the atoms, and the meta-GGA LAK is a single point on r²SCAN's structures. Each functional's last run had a search for lower electronic states, and a free spin unless a note says otherwise. A hybrid gives the oxide the widest gap of these, and is the least suited to the metal. The learned potential PET-MAD relaxed 13 starts at this site. r²SCAN relaxed 3 of the resulting forms, and then the lowest with its ions moved as for a higher and a lower charge. HSE06 began from r²SCAN's lowest, from any near rival of another charge, and with those moves if a level lay near the Fermi level. Before r²SCAN's lowest form was chosen, another learned potential relaxed 64 distortions of the best so far, and r²SCAN relaxed 1 of the new forms that it gave. The lattice is the clean stack's. Every formation energy includes r²SCAN's step to a 4×4×1 mesh, which is −0.01 eV. The oxide's band edges are its bulk's in the same functional, lined up by the potential at its inner atoms. A glass's lie in the tails of its bands. The cell is neutral, so any charge on the defect comes from the electrodes, whose Fermi level sets it. Every value is for this cell's 8.9 × 10¹³ defects per cm², with no correction to a lone defect. Inside the oxide that density favours smaller charges, lowers a positive defect's levels and raises a negative one's. No value has vibrations or temperature.", "known_errors": "Against 10 measured barriers for electrons, in stacks with stoichiometric interfaces, HSE06 was 1.34 eV off on average (42% of their size), mostly too low. That failed our check, as it did no better between like cases than predicting no change. Against 8 measured barriers for electrons, in stacks with oxidised interfaces, HSE06 was 0.80 eV off on average (25% of their size), mostly too low. That failed our check, as it did no better between like cases than predicting no change. A defect's shift of the barrier had the measured sign in 9 of 9 cases in HSE06, as a median over sites, though 7 of those medians were under 0.1 eV. No formation energy or size of a shift was checked. Where this model's barriers differ from a real gate's, a defect inside the oxide can take another charge there, and its energy differs by about its charge times that. In r²SCAN, doubling the cell's area (at one k-point) lowered the formation energies of charged defects inside the oxide by 0.07 to 0.21 eV in HfO₂ (four cases, averaging 3.5% of their mean size) and by 0.4 to 0.5 eV in SiO₂ (three, 23%). It moved two in amorphous Al₂O₃ by −0.1 and +0.7 eV, the second of which had rebuilt the small cell's glass, and two at an interface by up to 0.06 eV. A harder search, from other random starts, agreed within 0.02 eV in 22 of 23 sampled cases, and lowered one O vacancy in a glass by 1.4 eV (23%). Both used only PET-MAD. Further starts from another learned potential lowered 5 of 50 cases by over 0.1 eV, by a median of 0.4 eV (19%) and up to 4.8, and the method says whether this case had those. No search annealed, so a lower form can still be missed, above all in a glass.", "notes": ["In HSE06 and r²SCAN the bonding also changed over 5 Å from the defect (Al120–O193), which is particular to this model, and the bands' shifts include that dipole.", "By a continuum model that is good to about a factor of two, with a charge of +1 its periodic copies raise the formation energy by roughly 0.1 eV, against a lone defect's between the same electrodes."], "conventions": "A formation energy exchanges atoms with H₂ molecules and O₂ molecules. Edges and peaks count from the Fermi level, and the near atoms' places from the defect, with z rising through the oxide from interface 1 to 2. The barrier runs from the Fermi level to the oxide's conduction edge, and HSE06's is for its own relaxed stack. The bands' shift fades towards a far electrode because the two are shorted. A peak is one in the density of Kohn–Sham states on the oxide's atoms near the defect, between −5 and +2.8 eV, and isn't a charge transition level. An orbital of both spins that lay wholly on those atoms would count as two states. The defect's charge state counts from the clean site, and is inferred from the count of electrons, the spin and the electrode's gain of Bader electrons, where those agree. Other charge states are given if they were found within 0.7 eV in r²SCAN, or 0.35 in HSE06. The electrode's gain is a tenth to four fifths of the charge, since the oxide's polarisation offsets part of it, and its outer layer can take part.", "the_site_in_the_clean_stack_in_r²SCAN": [{"atom": "O85", "bonds_angstrom": ["Al 1.74", "Al 1.85", "Al 1.91"], "bader_charge": -1.72}], "formation_energy_eV": {"HSE06": 5.93, "LAK": 6.24, "r²SCAN": 6.17}, "inferred_charge_state": {"HSE06": "+1", "LAK": "+1", "r²SCAN": "+1"}, "electron_barrier_of_the_clean_interface_eV": {"HSE06": 1.69, "LAK": 1.5, "r²SCAN": 1.46}, "agreement_of_the_functionals": {"formation_energy": "the same sign in all, with a spread of 0.31 eV, or 5% of its mean size"}, "relaxed_structure": {"HSE06": {"bonds_angstrom": {"H260": {"Al183": 1.62}}, "new_bonds_between_host_atoms_angstrom": {"Al120–O193": 2.04}, "largest_move_of_a_host_atom_angstrom": {"within 5 Å": 0.42, "beyond": 0.32}, "near_atoms_angstrom": {"H260": [0.0, 0.0, 0.0], "Al183": [-0.93, -0.17, 1.31], "Al159": [1.87, 0.73, -0.89], "O239": [1.27, 2.08, 0.16], "O155": [1.73, -0.77, -1.94], "Al167": [-0.38, 2.71, -0.26], "O102": [-2.23, -1.31, 0.95], "O244": [-0.12, -0.76, 2.73], "O129": [-1.77, 1.25, 1.95], "O182": [-2.05, 2.07, -0.6], "O219": [-0.42, -2.9, -0.57], "O240": [3.33, -0.03, -0.25], "Al207": [-2.15, -2.53, -0.38], "O90": [-1.61, 0.82, -3.1], "O209": [2.08, 1.68, -2.39], "Al204": [0.77, -2.83, -2.08], "O141": [-0.48, -1.76, -3.13]}}, "r²SCAN": {"bonds_angstrom": {"H260": {"Al183": 1.63}}, "new_bonds_between_host_atoms_angstrom": {"Al120–O193": 2.02}, "largest_move_of_a_host_atom_angstrom": {"within 5 Å": 0.42, "beyond": 0.33}}}, "other_minima_without_the_electronic_search": {"r²SCAN": [{"eV_higher": 0.53, "bonded_to": "two Al"}]}, "electrons": {"HSE06": {"oxide_edges_nearest_the_defect_in_the_clean_stack_eV": {"valence": -3.79, "conduction": 1.65}, "those_edges_as_the_layer_of_defects_shifts_them_eV": {"valence": -4.36, "conduction": 1.08}, "peaks_that_it_adds_in_that_gap": "none found", "bader_electrons_gained_by_the_electrode": 0.48, "bader_charges": {"H260": -0.77, "Al183": 2.5}, "their_changes_from_the_clean_stack": {"Al183": -0.06}, "spin_on_the_near_atoms_muB": 0.0, "shift_of_the_oxide's_bands_eV_by_distance_from_that_interface": {"4 Å": -0.15, "7 Å": -0.49, "10 Å": -0.51, "13 Å": -0.36, "16 Å": -0.18}}, "LAK": {"oxide_edges_nearest_the_defect_in_the_clean_stack_eV": {"valence": -3.01, "conduction": 1.47}, "those_edges_as_the_layer_of_defects_shifts_them_eV": {"valence": -3.58, "conduction": 0.9}, "peaks_that_it_adds_in_that_gap": "none found", "bader_electrons_gained_by_the_electrode": 0.49, "bader_charges": {"H260": -0.8, "Al183": 2.53}, "their_changes_from_the_clean_stack": {"Al183": -0.05}, "spin_on_the_near_atoms_muB": 0.0, "shift_of_the_oxide's_bands_eV_by_distance_from_that_interface": {"4 Å": -0.15, "7 Å": -0.52, "10 Å": -0.53, "13 Å": -0.39, "16 Å": -0.2}}, "r²SCAN": {"oxide_edges_nearest_the_defect_in_the_clean_stack_eV": {"valence": -2.94, "conduction": 1.43}, "those_edges_as_the_layer_of_defects_shifts_them_eV": {"valence": -3.51, "conduction": 0.86}, "peaks_that_it_adds_in_that_gap": "none found", "bader_electrons_gained_by_the_electrode": 0.46, "bader_charges": {"H260": -0.79, "Al183": 2.52}, "their_changes_from_the_clean_stack": {"Al183": -0.06}, "spin_on_the_near_atoms_muB": 0.0, "shift_of_the_oxide's_bands_eV_by_distance_from_that_interface": {"4 Å": -0.15, "7 Å": -0.51, "10 Å": -0.53, "13 Å": -0.38, "16 Å": -0.19}}}, "run_times": ["search of the defect's forms with the learned potential PET-MAD (259 atoms): 201 s on 16 vCPUs (AMD EPYC).", "relaxation with r²SCAN, 8 runs (259 atoms): 69 to 1,035 s each on 16 vCPUs (AMD EPYC, Intel Xeon).", "single point with r²SCAN, 4 runs (259 atoms): 315 to 2,335 s each on 16 vCPUs (AMD EPYC, Intel Xeon).", "relaxations with a learned potential, and not DFT (259 atoms): 18 s on one shared H100.", "single point with HSE06, 2 runs (259 atoms): 155 to 181 s each on one H200.", "relaxation with HSE06 (259 atoms): 38 s on one H100.", "single point with HSE06 (259 atoms): 148 s on one H100.", "relaxation with HSE06, 2 runs (259 atoms): 26 to 37 s each on one H200.", "single point with LAK, 2 runs (259 atoms): 894 to 1,290 s each on 16 vCPUs (AMD EPYC)."]}